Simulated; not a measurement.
{"formula": "Zr", "space_group": "P6_3/mmc", "property": "lattice thermal conductivity", "of": {"temperature_K": 600}, "method": {"name": "the phonons' Boltzmann equation with three-phonon, four-phonon and isotope scattering but none by electrons, and wave-like tunnelling between branches, on forces from r²SCAN", "program": "The DFT code, phono3py 4.13 and FourPhonon 1.3, with our own scripts for the force constants", "known_error": "In our test on six metals, against the lattice's part in published calculations that have the electrons' scattering, three came within 15% and three were about 2 to 4 times too high, and four carbides and nitrides that we checked for their high values were 4 to 9 times too high."}, "notes": ["The conductivity is a mean over directions, for the perfect lattice as it is at 0 K, whether or not that survives to this temperature.", "The force constants were fitted to the forces in 76 randomly displaced supercells.", "In r²SCAN the crystal has no gap, or one of under 0.1 eV. Heat that electrons carry, which is most of a good metal's, is left out, and so is their scattering of phonons. In our test, InAs, InSb and black phosphorus, whose calculated gaps are under 0.1 eV, came within 13% of their measured conductivities. Cu, TiC and θ-TaN came within 15% of the lattice's part in published calculations that have that scattering, but W was 4 times as high. Al was about 2 to 3.5 times as high as published even without it.", "The strongest bonds set the cubic forces' share, which says little of a loosely held atom.", "The carriers' medians are weighted by the heat that each mode carries, and that of the free path needn't be the product of the other two. These medians follow whichever modes still carry the heat, so more scattering can raise them.", "Branches are counted from the lowest at each wavevector.", "The phonons' mesh has 10,625 wavevectors, and a listed mode's share of the heat is that of all its equivalent wavevectors together. The modes nearest Γ also stand for the longer waves that the mesh misses, so their shares, and those of the lowest frequencies, depend on the mesh.", "Tunnelling between branches is in the conductivity, and is left out of the shares of the heat and of the medians. Tunnelling isn't calculated again for any figure in grains, with one isotope or without four-phonon scattering.", "The grains' walls are taken to scatter every phonon.", "The heat capacity and the diffusivity too are the vibrations' alone.", "The supercells' electrons are smeared by 0.2 eV, which weakens any anomaly that comes from the Fermi surface.", "Wavevectors q are in the reciprocal axes of the conventional cell."], "values": {"conductivity_W_per_m_K": 6.0, "conductivity_by_axis_W_per_m_K": {"a": 6.2, "b": 6.2, "c": 5.7}, "isotopically_pure_conductivity_W_per_m_K": 6.2, "conductivity_in_100_nm_grains_W_per_m_K": 5.3, "lattice_thermal_diffusivity_mm2_per_s": 3.5, "isochoric_heat_capacity_MJ_per_m3_K": 1.75, "heat_carriers": {"median_free_path_nm": 7.8, "median_speed_km_per_s": 2.5, "median_lifetime_ps": 2.9, "percent_of_heat_capacity_that_carries_half_the_heat": 13}, "frequency_below_which_heat_is_carried_cm-1": {"50%": 111, "90%": 149}, "percent_of_heat_by_frequency_cm-1": {"0 to 20": 2, "20 to 40": 7, "40 to 60": 8, "60 to 80": 9, "80 to 100": 14, "100 to 120": 21, "120 to 140": 22, "140 to 160": 11, "160 to 180": 4, "over 180": 1}, "percent_of_heat_by_branch": {"1": 12, "2": 23, "3": 27, "4": 17, "5": 18, "6": 3}, "modes_that_carry_the_most_heat": [{"branch": 3, "at": "q = (1/25, 0, 1/17)", "equivalent_wavevectors": 12, "frequency_cm-1": 28, "speed_km_per_s": 4.5, "lifetime_ps": 28, "percent_of_heat": 1.5}, {"branch": 3, "at": "q = (1/25, 0, 0)", "equivalent_wavevectors": 6, "frequency_cm-1": 22, "speed_km_per_s": 4.7, "lifetime_ps": 33, "percent_of_heat": 1.2}, {"branch": 3, "at": "q = (1/25, 0, 2/17)", "equivalent_wavevectors": 12, "frequency_cm-1": 42, "speed_km_per_s": 4.7, "lifetime_ps": 17, "percent_of_heat": 0.8}, {"branch": 3, "at": "q = (1/25, 1/25, 1/17)", "equivalent_wavevectors": 12, "frequency_cm-1": 41, "speed_km_per_s": 4.3, "lifetime_ps": 12, "percent_of_heat": 0.5}, {"branch": 2, "at": "q = (1/25, 0, 1/17)", "equivalent_wavevectors": 12, "frequency_cm-1": 16, "speed_km_per_s": 2.6, "lifetime_ps": 25, "percent_of_heat": 0.5}, {"branch": 3, "at": "q = (1/25, 0, 3/17)", "equivalent_wavevectors": 12, "frequency_cm-1": 59, "speed_km_per_s": 4.7, "lifetime_ps": 9.5, "percent_of_heat": 0.4}, {"branch": 3, "at": "q = (2/25, 0, 1/17)", "equivalent_wavevectors": 12, "frequency_cm-1": 47, "speed_km_per_s": 4.5, "lifetime_ps": 9.7, "percent_of_heat": 0.4}, {"branch": 3, "at": "q = (1/25, 1/25, 2/17)", "equivalent_wavevectors": 12, "frequency_cm-1": 51, "speed_km_per_s": 4.4, "lifetime_ps": 9.7, "percent_of_heat": 0.4}], "heat_capacity_weighted_anharmonic_linewidth_percent_of_frequency": 2.8, "cubic_forces_at_classical_thermal_displacements_percent_of_harmonic": 22, "four_phonon_percent_of_heat_carrying_phonons_scattering": 8, "tunnelling_percent_of_conductivity": 2}, "structure": {"cell": {"a": 3.246, "c": 5.153}, "sites": [["Zr", "2c", "1/3", "2/3", 0.25]], "relaxed_in": "r²SCAN", "starting_structure": "a measured one from the Crystallography Open Database"}, "ground_state": {"method": "r²SCAN", "program": "dft", "energy_above_hull_meV_per_atom": 12, "magnetic_order": "none"}, "notes_on_the_results": {"notes": ["The conductivity would be 10% higher without four-phonon scattering, and 10% lower in the relaxation-time approximation.", "Our own correction for the longest sound waves, which phono3py's mesh samples poorly, gives 2% of the conductivity.", "A separate calculation of its harmonic spectrum, by frozen waves, found no imaginary mode at its own wavevectors.", "The remaining notes are on the crystal's structure and ground state.", "r²SCAN puts another form of this element lower, and its energy above the hull is measured from that."]}, "run_times": {"this_property": ["Drawing of randomly displaced supercells: 1 s on 4 vCPUs (AMD EPYC).", "r²SCAN single point, 78 runs: from 12 s (18 atoms, 45 k-points) to 85 s (30 atoms, 75 k-points) on 16 vCPUs, summing to 37 min.", "r²SCAN single point, 2 runs (18 atoms, 36 k-points): 30 to 33 s each on 4 vCPUs (AMD EPYC).", "phono3py and FourPhonon, phonon Boltzmann transport with three-phonon scattering and randomly sampled four-phonon processes, after a fit of force constants to given forces (2 atoms, 10,625 three-phonon q-points): 5.7 min on 16 vCPUs (Intel Xeon).", "Together these used 11 vCPU-hours."]}}